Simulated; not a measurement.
{"formula": "Ni3P", "space_group": "I-4", "property": "relaxed structure and ground state", "method": {"name": "RPBE", "program": "dft", "in_general": "The crystal is relaxed with density functional theory in a plane-wave PAW code, using RPBE, a GGA functional, with spin. DFT starts from a learned potential's guess (PET-MAD or PET-OMat) where that lies near the starting structure, and from the starting structure too where the guess goes far. A few collinear magnetic orders are tried wherever a moment survives, and the relaxation keeps the starting symmetry unless such an order lowers it. All this is at 0 K, for perfectly ordered crystals, without zero-point energy, spin–orbit coupling, a Hubbard U or long-range dispersion forces."}, "structure": {"cell": {"a": 9.026, "c": 4.42}, "sites": [["Ni", "8g", 0.0326, 0.1346, 0.226], ["Ni", "8g", 0.0775, 0.6123, 0.0074], ["Ni", "8g", 0.1679, 0.7206, 0.4969], ["P", "8g", 0.0486, 0.2145, 0.7307]], "relaxed_in": "RPBE", "starting_structure": "a measured one from the Crystallography Open Database", "before_relaxation": {"space_group": "I-4", "cell": {"a": 8.95, "c": 4.385}, "sites": [["Ni", "8g", 0.031, 0.1349, 0.222], ["Ni", "8g", 0.0783, 0.6132, 0.002], ["Ni", "8g", 0.1677, 0.7201, 0.5], ["P", "8g", 0.0458, 0.2131, 0.73]]}}, "values": {"volume_Å3_per_atom": 11.25, "density_g_per_cm3": 7.64, "formation_energy_eV_per_atom": -0.413, "band_gap_eV": 0.0, "magnetic_order": "none"}, "measured": ["Measured at an unlisted temperature: a = 8.950 Å and c = 4.385 Å (Skála and Drábek, Mineralogical Magazine, 2003; COD 9011823). The relaxed volume is 2.5% larger. In the measured cell, the relaxed fractional coordinates put every atom within 0.03 Å of its measured place."], "notes_on_the_results": {"notes": ["Relaxed Ni₃P: space group I-4, 16 atoms in the primitive cell, 11.25 Å³ per atom, 7.64 g/cm³", "Neighbours: Ni1 has 4 P at 2.31 to 2.37 Å and 10 Ni at 2.50 to 3.00 Å. Ni2 has 2 P at 2.23 and 2.29 Å and 12 Ni at 2.46 to 2.94 Å. Ni3 has 3 P (1 at 2.23, 1 at 2.29 and 1 at 2.35 Å) and 10 Ni at 2.51 to 2.84 Å. P has 9 Ni at 2.23 to 2.37 Å.", "Formation energy: −0.413 eV per atom, from ferromagnetic fcc Ni (space group Fm-3m) and black P (space group Cmce; measured enthalpies usually start from red P or else from white P, which lies higher).", "Magnetism: no moments. No lower state came from starting with parallel or opposed spins.", "Band gap (RPBE): none, so it is a metal. The density of states at the Fermi level, averaged over about 0.1 eV, is 0.60 per eV per atom."]}, "run_times": {"this_calculation": ["RPBE single point, 7 runs (16 atoms): from 30 s (192 k-points, light settings) to 3.1 min (180 k-points, spin-polarised, light settings) on 4 vCPUs (Intel Xeon), summing to 11 min.", "RPBE single point, 5 runs (spin-polarised, light settings): from 40 s (32 atoms, 90 k-points) to 4.3 min (32 atoms, 96 k-points) on 16 vCPUs, summing to 11 min.", "RPBE relaxation (16 atoms, 320 k-points, 6 steps): 97 s on 16 vCPUs (Intel Xeon).", "RPBE single point with band energies (16 atoms, 320 k-points, bands at 193 k-points): 30 s on 16 vCPUs (AMD EPYC).", "Together these used 4.3 vCPU-hours."]}}